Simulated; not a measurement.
{"formula": "InAl3P4", "space_group": "P-43m", "property": "Seebeck coefficient against doping and temperature", "of": {"carriers": "electrons"}, "method": {"name": "Boltzmann equation at a constant relaxation time, on HSE06's bands with spin–orbit coupling, as our own script fitted them to its levels and r²SCAN's", "program": "The DFT code and BoltzTraP2 26.3.1"}, "notes": ["BoltzTraP2 interpolated the bands from 138 k-points that symmetry leaves distinct, and misses further points near the edges by about 2 meV.", "Each mass is that of one parabolic band with as many electrons and the same conductivity or Seebeck coefficient.", "While one sign of carrier conducts, the coefficient depends on how the relaxation time changes with energy, and not on its length. The second set of values has scattering in proportion to the density of states, which in doped crystals missed measurements by more, nearly always falling short, and sometimes had the wrong sign.", "Doping only moves the Fermi level in the static crystal's bands, which is crude at 10²¹ per cm³. Phonon drag and polarons are left out, and whether the crystal can be so doped or so heated isn't calculated.", "The remaining notes are on the crystal's structure and ground state.", "The gap in r²SCAN is typically 20 to 30% too narrow, by our tests."], "caution": "Some of these results are doubtful; see the notes after them.", "structure": {"cell": {"a": 5.58}, "sites": [["In", "1a", 0, 0, 0], ["Al", "3c", 0, 0.5, 0.5], ["P", "4e", 0.261, 0.261, 0.261]], "relaxed_in": "r²SCAN", "starting_structure": "an ordered model of a disordered alloy, made by putting other elements into a structure from the Materials Project or the Crystallography Open Database and relaxing it with the learned potential PET-OMat"}, "values": {"net_doping_per_cm3": [1e+18, 1e+19, 1e+20, 1e+21], "seebeck_coefficient_microvolt_per_K": {"300 K": [-497, -301, -124, -36], "600 K": [-588, -390, -201, -71], "900 K": [-645, -448, -255, -103]}, "seebeck_coefficient_with_scattering_by_density_of_states_microvolt_per_K": {"300 K": [-437, -248, -89, -19], "600 K": [-533, -337, -153, -39], "900 K": [-587, -390, -199, -60]}, "conductivity_over_relaxation_time_1e18_per_ohm_m_s": {"300 K": [0.063, 0.63, 6.3, 58], "600 K": [0.062, 0.62, 6.2, 57], "900 K": [0.061, 0.61, 6.0, 57]}, "fermi_level_above_the_conduction_band_bottom_eV": {"300 K": [-0.08, -0.01, 0.08, 0.33], "600 K": [-0.22, -0.09, 0.05, 0.32], "900 K": [-0.38, -0.2, 0.0, 0.31]}, "conductivity_mass_in_electron_masses": {"300 K": [0.45, 0.44, 0.44, 0.49], "600 K": [0.45, 0.45, 0.46, 0.49], "900 K": [0.46, 0.46, 0.47, 0.49]}, "seebeck_mass_in_electron_masses": {"300 K": [1.0, 1.0, 1.0, 1.2], "600 K": [1.0, 1.0, 1.0, 1.2], "900 K": [1.1, 1.1, 1.1, 1.2]}, "highest_power_factor_over_relaxation_time_1e10_W_per_m_K2_s": {"300 K": 9.8, "600 K": 29, "900 K": 60}, "doping_at_that_power_factor_per_cm3": {"300 K": 9e+19, "600 K": 6e+20, "900 K": 1e+21}, "seebeck_coefficient_at_that_power_factor_microvolt_per_K": {"300 K": -132, "600 K": -89, "900 K": -103}, "with_a_coefficient_of_at_least_100_microvolt_per_K": {"highest_power_factor_over_relaxation_time_1e10_W_per_m_K2_s": {"600 K": 29}, "doping_at_that_power_factor_per_cm3": {"600 K": 5e+20}, "seebeck_coefficient_at_that_power_factor_microvolt_per_K": {"600 K": -101}}, "gap_of_these_bands_eV": 2.36}, "ground_state": {"method": "r²SCAN", "program": "dft", "energy_above_hull_meV_per_atom": 12, "magnetic_order": "none"}, "notes_on_the_results": {"notes": ["The bands are r²SCAN's, corrected by a fit to HSE06's own levels at 54 k-points. Near the edges the fit misses a point that is left out of it by about 3 meV, on average.", "The bands have a gap of 2.36 eV, against a gap of 2.02 eV in r²SCAN with spin–orbit coupling.", "Within 0.3 eV of their bottom, the conduction bands have minima at Γ (one valley, shared by 3 bands) and at Γ (one valley, 0.23 eV higher).", "The highest power factor is sought among the dopings of 10¹⁷ to 10²¹ per cm³ that give the coefficient the carriers' own sign, and leave the Fermi level within 0.5 eV of the gap. At 900 K it is still rising at one of those limits. At 600 K its coefficient is under 100 μV/K in size, so the carriers' own conduction of heat would leave a poor thermoelectric."], "on_the_method": {"known_error": "In our only tests with gaps over 1 eV in r²SCAN, on three oxides and TiCoSb, whose gaps reach 2.2 eV, it fell short of all 14 measured coefficients, typically by a third."}}, "run_times": {"this_property": ["r²SCAN+SOC single point with band energies, 2 runs (8 atoms, 54 k-points): 5 s (bands at 6 k-points) and 17 s (bands at 19 k-points) on 4 vCPUs (AMD EPYC).", "r²SCAN+SOC single point with band energies, 2 runs (8 atoms, 54 k-points): 15 s (bands at 99 k-points) and 16 s (bands at 77 k-points) on 16 vCPUs (AMD EPYC).", "Gaussian-process model of a hybrid's correction to the bands, 3 runs: 2 s each on 4 vCPUs (AMD EPYC), summing to 6 s.", "HSE06+SOC single point with band energies, 2 runs (8 atoms, 32 k-points, light settings): 1.7 min (bands at 20 k-points) and 2.1 min (bands at 28 k-points) on 16 vCPUs (AMD EPYC).", "BoltzTraP2, band interpolation and Boltzmann transport (8 atoms, 30 bands, 138 irreducible k-points): 9 s on 4 vCPUs (AMD EPYC).", "BoltzTraP2, band interpolation and search for valleys (8 atoms, 30 bands, 138 irreducible k-points): 4 s on 4 vCPUs (AMD EPYC).", "Together these used 71 vCPU-minutes."]}}